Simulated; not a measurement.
{"formula": "Na3LaBi2S6", "space_group": "C2/m", "property": "elastic stiffness", "method": {"name": "r²SCAN, from the stresses under strains of about 1% with the atoms relaxed, at 0 K", "program": "dft", "known_error": "In our tests of r²SCAN on semiconductors and insulators without moments, the bulk modulus was typically 6% from the measured one (167 crystals), and the shear modulus 4%, mostly too high (57)."}, "notes": ["The constants are the independent ones, in Voigt's notation, with x along a and y in the plane of a and b.", "The first three moduli are a polycrystal's, as Hill's means of Reuss's and Voigt's bounds, and they give the sound speeds and the Debye temperature. The hydrostatic bulk modulus is a single crystal's, in the limit of zero pressure. The minimum conductivity is Cahill's estimate of what vibrations alone would carry in the same solid fully disordered, at high temperature, and isn't the crystal's.", "An elastically stable crystal can still have unstable vibrations.", "The values leave out spin–orbit coupling.", "The remaining notes are on the crystal's structure and ground state.", "Without spin–orbit coupling, the gap in r²SCAN of a compound of Pb, Bi or Po can be far wider than the real one, as it is in PbTe and Bi₂Te₃.", "With spin–orbit coupling a gap in r²SCAN is usually too narrow, so it needn't be nearer the real one than the gap without."], "values": {"bulk_modulus_GPa": 43.3, "shear_modulus_GPa": 26.2, "young_modulus_GPa": 65.4, "poisson_ratio": 0.25, "elastically_stable": true, "elastic_constants_GPa": {"C11": 93.0, "C12": 29.1, "C13": 24.6, "C22": 92.8, "C23": 24.6, "C33": 58.3, "C44": 23.9, "C55": 24.2, "C66": 31.4, "C15": -5.4, "C25": 4.7, "C35": -0.2, "C46": 4.7}, "density_g_per_cm3": 4.63, "hydrostatic_bulk_modulus_GPa": 42.1, "bulk_modulus_bounds_GPa": [42.1, 44.5], "shear_modulus_bounds_GPa": [25.5, 27.0], "universal_anisotropy_index": 0.35, "bulk_over_shear_modulus": 1.65, "young_moduli_along_x_y_z_GPa": [76.7, 76.7, 48.4], "linear_compressibilities_along_x_y_z_per_TPa": [5.72, 5.7, 12.3], "longitudinal_sound_speed_km_per_s": 4.11, "transverse_sound_speed_km_per_s": 2.38, "mean_sound_speed_km_per_s": 2.64, "debye_temperature_K": 271, "minimum_lattice_thermal_conductivity_W_per_m_K": 0.59}, "structure": {"cell": {"a": 7.108, "b": 12.315, "c": 7.106, "beta": 109.43}, "sites": [["Na", "2a", 0, 0, 0], ["Na", "4g", 0, 0.33, 0], ["La", "2d", 0, 0.5, 0.5], ["Bi", "4h", 0, 0.1665, 0.5], ["S", "4i", 0.2405, 0, 0.7395], ["S", "8j", 0.2485, 0.3303, 0.7376]], "relaxed_in": "r²SCAN", "starting_structure": "a calculated one from the Alexandria database"}, "ground_state": {"method": "r²SCAN", "program": "dft", "energy_above_hull_meV_per_atom": 0, "magnetic_order": "none"}, "run_times": {"this_property": ["r²SCAN relaxation in a fixed cell for the elastic constants, 9 runs (12 atoms, 4×4×4 k-mesh): from 7 s (4 steps) to 26 s (3 steps) on 16 vCPUs, summing to 2.4 min."]}}